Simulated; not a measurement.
{"formula": "YNiZn4", "space_group": "Pmma", "property": "relaxed structure and formation energy", "method": {"name": "r²SCAN", "program": "dft", "known_error": "On alloys and other crystals with few anions or none in our tests, it missed measured formation enthalpies by 0.05 eV per atom and volumes by 1.5% on average. Its competing phases and elements may have used any of our builds. Put on one zero, their energies agreed within 0.13 meV per atom in nine of ten, but about one magnetic run in fifty ended in another state."}, "notes": ["A learned potential took the relaxation's first steps, and DFT finished it. No distortion of lower symmetry was looked for, except any that an order of spins or orbitals brings, so the crystal may be unstable against one.", "The hull is built from a list of measured and predicted phases of these elements, in the same method. Most of those were relaxed by a learned potential and then loosely by DFT, which in a few left the potential's cell as it was.", "In our tests the cohesive energies of 22 transition metals missed by 0.4 eV per atom on average, and a compound carries its elements' errors in proportion.", "The states at the Fermi level are averaged over about 0.1 eV.", "A label such as Zn1 counts that element's sites, in the structure's order.", "The formation energy is relative to hcp Y (ferromagnetic in r²SCAN, unlike the real metal; the moments lower that metal by about 40 meV per Y atom), ferromagnetic fcc Ni and hcp Zn."], "structure": {"cell": {"a": 7.178, "b": 4.036, "c": 6.697}, "sites": [["Y", "2e", 0.25, 0, 0.3864], ["Ni", "2e", 0.25, 0, 0.7849], ["Zn", "2a", 0, 0, 0], ["Zn", "2f", 0.25, 0.5, 0.0379], ["Zn", "4j", 0.0635, 0.5, 0.6924]], "relaxed_in": "r²SCAN", "before_relaxation": {"source": "a calculated one from the Alexandria database", "space_group": "Pmma", "cell": {"a": 7.619, "b": 3.913, "c": 6.76}, "sites": [["Y", "2e", 0.25, 0, 0.3903], ["Ni", "2e", 0.25, 0, 0.7918], ["Zn", "2a", 0, 0, 0], ["Zn", "2f", 0.25, 0.5, 0.0458], ["Zn", "4j", 0.0577, 0.5, 0.6947]]}}, "values": {"formation_energy_eV_per_atom": -0.338, "energy_above_hull_meV_per_atom": 47, "cohesive_energy_eV_per_atom": 2.78, "band_gap_eV": 0.0, "states_at_fermi_level_per_eV_per_atom": 0.46, "unenhanced_sommerfeld_coefficient_mJ_per_K2_per_mol_of_atoms": 1.09, "density_g_per_cm3": 7.0, "volume_Å3_per_atom": 16.17, "magnetic_order": "none", "dimensions_of_bonding": 3, "is_polar": false, "nearest_neighbours_Å": {"Ni–Zn": 2.3, "Y–Ni": 2.67}, "neighbours": {"Y": "1 Ni at 2.67 Å and 12 Zn at 3.07 to 3.17 Å", "Ni": "8 Zn (2 at 2.30, 4 at 2.50 and 2 at 2.63 Å) and 1 Y at 2.67 Å", "Zn1": "2 Ni at 2.30 Å (180° apart), 8 Zn (4 at 2.71 and 4 at 2.92 Å) and 2 Y at 3.15 Å", "Zn2": "2 Ni at 2.63 Å, 8 Zn (2 at 2.67, 4 at 2.71 and 2 at 2.89 Å) and 2 Y at 3.09 Å [distorted cuboctahedron]", "Zn3": "2 Ni at 2.50 Å, 6 Zn at 2.67 to 2.92 Å and 4 Y (2 at 3.07 and 2 at 3.17 Å)"}, "shortest_distances_of_other_pairs_Å": {"Y–Y": 3.9}, "lowest_mixture_of_other_formulas": [{"formula": "Y2Ni3Zn14", "space_group": "R-3m", "share_of_atoms": 0.559, "formation_energy_eV_per_atom": -0.35, "structure_is_from": "our own calculations"}, {"formula": "YNi2Zn3", "space_group": "P6/mmm", "share_of_atoms": 0.235, "formation_energy_eV_per_atom": -0.407, "structure_is_by_analogy": true}, {"formula": "YZn2", "space_group": "Imma", "share_of_atoms": 0.206, "formation_energy_eV_per_atom": -0.453, "structure_is_by_analogy": true}], "energy_above_that_mixture_meV_per_atom": 47}, "notes_on_the_results": {"notes": ["Another structure of this formula, one built by analogy with a form of CeNiZn₄, in space group P-6m2, lies 41 meV per atom below the crystal. That structure has a formation energy of −0.379 eV per atom and 15.8 Å³ per atom, and is listed with 6 atoms in its primitive cell. On its own mesh of k-points, that structure's gap is zero in r²SCAN.", "No lower state came from starting with parallel or opposed spins."]}, "run_times": {"relaxation_and_ground_state": ["The learned potential PET-OMat, first guess at the structure, which DFT may not use (12 atoms): 8 s on 4 vCPUs (AMD EPYC).", "r²SCAN single point, 8 runs (12 atoms): from 11 s (168 k-points, light settings) to 53 s (168 k-points, spin-polarised, light settings) on 4 vCPUs (Intel Xeon), summing to 3.5 min.", "r²SCAN single point, 4 runs (24 atoms, spin-polarised, light settings): from 12 s to 40 s (both of those: 96 k-points) on 16 vCPUs, summing to 1.9 min.", "r²SCAN relaxation, 2 runs (12 atoms): 10 s (224 k-points, 6 steps) and 14 s (450 k-points, 5 steps) on 16 vCPUs (AMD EPYC).", "r²SCAN single point with band energies (12 atoms, 224 k-points, bands at 222 k-points): 10 s on 16 vCPUs (AMD EPYC).", "Together these used 54 vCPU-minutes."]}}